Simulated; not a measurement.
{"formula": "UPSe", "space_group": "P4/nmm", "property": "magnetic ground state among collinear orders", "method": {"name": "r²SCAN", "program": "dft", "known_error": "On compounds of Ce, Yb and the actinides in our tests, it told rightly whether a magnet has a net moment or is an antiferromagnet in 29 of 41, and gave moments to 30 of 43 that have no magnetic order."}, "notes": ["The moments are spins alone, and a site's is that within a sphere whose radius is about 0.4 of its atom's shortest bond.", "The values with spin–orbit coupling rest on a further run, with no atom moved and the spins started along c. All the others leave it out.", "The polarisation is averaged over about 0.1 eV.", "A partly filled 5f shell has several states in r²SCAN, and a calculation can end in one that is up to 0.1 eV per atom above the lowest, with another gap and another ranking of the magnetic orders. In our tests, r²SCAN's volumes for metals with moments on uranium ran from 4% too small to 7% too large.", "The moments on uranium are the spins alone, without the orbital moment, which opposes the spin and is usually as large or larger. The real moments on uranium, and their order, may be quite different, and in many such metals they vanish.", "DFT can miss strong correlation in the 5f bands of uranium, so the real states at the Fermi level may be quite different.", "r²SCAN can give a metal moments that are too large, or that the real one lacks, and can choose the wrong order."], "caution": "Some of these results are doubtful; see the notes after them.", "structure": {"origin_choice": 2, "cell": {"a": 3.898, "c": 8.596}, "sites": [["U", "2c", 0.25, 0.25, 0.2552], ["P", "2a", 0.75, 0.25, 0], ["Se", "2c", 0.25, 0.25, 0.6297]], "relaxed_in": "r²SCAN", "starting_structure": "a measured one from the Crystallography Open Database"}, "values": {"magnetic_order": "ferromagnetic", "kind_of_order_is_decided_in_this_method": false, "net_moment_μB_per_formula_unit": 2.49, "magnetisation_T": 0.44, "site_moments_μB": {"U": 2.28, "P": -0.05, "Se": -0.06}, "spin_polarisation_at_fermi_level_percent": 78, "with_spin_orbit": {"sizes_of_spin_moments_μB": {"U": 2.11}, "net_spin_moment_μB_per_formula_unit": 2.31}, "without_it_on_the_same_k_points": {"sizes_of_spin_moments_μB": {"U": 2.26}, "net_spin_moment_μB_per_formula_unit": 2.44}, "list_of_orders": [{"order": "parallel spins", "energy_meV_per_magnetic_atom": 0}, {"order": "spins opposed in none of the U–U pairs at 3.90 Å, all at 5.03 Å, none at 5.20 Å and none at 5.51 Å", "energy_meV_per_magnetic_atom": 1.0}, {"order": "spins opposed in none of the U–U pairs at 3.90 Å, none at 5.03 Å, all at 5.20 Å and none at 5.51 Å", "energy_meV_per_magnetic_atom": 33}, {"order": "spins opposed in 1/4 of the U–U pairs at 3.90 Å, 1/4 at 5.03 Å, 1/4 at 5.20 Å and half at 5.51 Å", "energy_meV_per_magnetic_atom": 38}, {"order": "spins opposed in half of the U–U pairs at 3.90 Å, half at 5.03 Å, half at 5.20 Å and all at 5.51 Å", "energy_meV_per_magnetic_atom": 63}]}, "measured": ["Measured: ordered moment 1.4 μB (ZrSiS type, for U).", "Measured on UPSe (I4/mmm): saturation moment per atom 0.3433 μB (5 K, spontaneous moment from easy-axis magnetisation)."], "ground_state": {"method": "r²SCAN", "program": "dft", "energy_above_hull_meV_per_atom": 0}, "notes_on_the_results": {"notes": ["By their coarse meshes of k-points, the list's energies can be several meV off.", "The magnetic order is undecided, since the lowest states are too close to rank with confidence. One of them has opposed spins and no net moment, and the values are for another. The pairs that Se bridges at over 140° are U–Se–U at 5.51 Å (141°).", "This is the lowest state found from eight collinear starts. The list's distances and energies, per U, are from rougher runs with fewer k-points, on the structure relaxed from parallel spins. With the two compared states relaxed and with the full k-points, the best other state lies 1.1 meV per U higher. The best other state turns over less often than the simplest orders do, as with two layers up and two down. Against parallel spins, one of the simplest lies at +38 meV per U with the full k-points, and any that had only a rougher run may lie lower. The list leaves out further states, from +44 up."]}}